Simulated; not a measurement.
{"material": "amorphous SiO₂/largely crystalline HfO₂ with an oxide layer of 50% Sm and 50% Ti", "family": "dipole layers between amorphous silica and largely crystalline hafnia", "design": {"dopant": "Ti", "codopant": "Sm", "share": 50}, "added_cations_1e14_per_cm2": {"Sm": 3.63, "Ti": 3.63}, "method": "Learned potentials made this structure. NEP89 quenched the two films, and PET-MAD relaxed them, and then, with every mass set to 25 u, melted the middle of the stack at 5000 K, held it at 3200 K for 4.5 ps, cooled it to 1400 K in 9 ps and then to 100 K, and relaxed it. r²SCAN in our DFT code at 500 eV (PAW, Γ point, dipole correction) then relaxed it for up to 12 steps, towards 0.12 eV/Å. Atoms tagged 0 stayed where the potentials put them, and those tagged 2 moved as one body. The undoped stacks' and crystalline oxides' values were calculated beforehand in our DFT code, with the same PAW files. A threshold shift is the vacuum step of a blank, which is the same stack with a layer of HfO₂, less this stack's. The learned potential is poor for open 4f shells, so it melted Y in place of Sm, and only the DFT relaxation tells the two apart. There Sm is trivalent, with its 4f electrons held in the core, so their levels are left out of the gap.", "check_against_measurements": "This method missed its check: for six elements, differences between mean shifts were 0.32 V off, where 0.25 was allowed and predicting no change gives 0.44. That supports a large change's direction, and not its size. The other quantities are unchecked. No measured shift was compared for Sm. Measured with Ti alone, in other stacks: about +0.25 V for 1 nm of its oxide (Maeng et al., Applied Physics Letters 96, 082905, 2010).", "limits": "There is no silicon channel, gate metal or fixed charge, and the layer was put at the interface by hand. The potentials have no explicit long-range electrostatics. PET-MAD's energies favour large dipoles more than r²SCAN's do, so it probably exaggerates differences between layers. The slab's free faces can set its gap. The melt's height is fixed by an assumed volume for each oxide, which the added thickness mostly repeats.", "note": "This is one small glass. Its step scatters from glass to glass by 0.6 to 1.2 V, depending on the layer, so only the mean of many is a prediction. A state's shares are as our DFT code divides it among the atoms, and another division would give other shares.", "caution": "Some of these results are doubtful; see the notes after them.", "zero_of_the_shifts": "The blank only adds HfO₂ to HfO₂, which should shift nothing, yet its vacuum step lies 0.26 ± 0.05 V from that of the stack with no layer, for an unknown cause. So the zero of these shifts is unsure by about that much, and those from the blank were mostly more negative than the measured ones. This layer's mean shift is negative from the blank and positive from the stack with no layer, so the calculation doesn't show which way it moves a threshold.", "threshold_shift_of_all_cells_V": {"mean": -0.202, "standard_error": 0.065, "cells": 126, "mean_from_the_stack_with_no_layer": 0.062}, "r2SCAN": {"vacuum_step_hafnia_less_silica_eV": -1.415, "slab_gap_eV": 3.33, "highest_filled_state_shares": {"O": 0.95, "Si": 0.0, "Hf": 0.03, "Ti": 0.01, "Sm": 0.01}, "lowest_empty_state_shares": {"O": 0.19, "Si": 0.01, "Hf": 0.02, "Ti": 0.78, "Sm": 0.01}, "threshold_shift_V": 0.313, "largest_force_left_eV_per_angstrom": 0.052, "dopants": {"Sm": {"effective_coordination_number": 5.16, "oxygen_bond_angstrom": 2.312, "share_of_its_oxygens_on_Si": 0.45, "share_of_its_oxygens_on_Hf": 0.45}, "Ti": {"effective_coordination_number": 3.92, "oxygen_bond_angstrom": 1.844, "share_of_its_oxygens_on_Si": 0.31, "share_of_its_oxygens_on_Hf": 0.56}}, "Si_O_Si_bridges": 42, "oxygens_on_one_Si": 12, "O_O_bonds": 0}, "structure_from_the_learned_potentials": {"cell_angstrom": [10.5, 10.5, 29.0], "elements": "O Si O Si O O Si Si O Si O Si O O O O Si O O O O Si Si O O O Si O O O O O Si O O O O Si O O O O Si O O Si Si Si O O O Si O O Si O O O O O O Si Si O O O O O Si Si Si Si O O O O O Hf O Hf O Hf O O O O Hf O O O Hf O O O Hf Hf O O O O O Hf O O O Hf O O O O O Hf Hf Hf Hf Hf Hf O O Hf O O O O Hf Hf O Hf O O Hf O Hf O O O O Hf Hf Hf O O O O O Ti O O Ti Sm O O O O Sm O Sm Ti Sm O O O O O Ti O", "tags": "1100011110000011101010000110011010101000100101000000110010011111111111001212111211112212122112111112212212221221121221222122121222221111221212111111111111111111111111", "positions_angstrom": [[1.814, 10.382, 12.959], [7.162, 1.57, 12.945], [5.775, 4.204, 5.506], [0.482, 7.724, 6.149], [7.397, 4.171, 7.516], [2.916, 3.739, 9.92], [5.97, 0.942, 10.176], [4.706, 7.866, 11.685], [7.119, 3.091, 13.677], [7.151, 4.893, 6.069], [1.87, 5.605, 8.384], [2.647, 4.184, 8.395], [4.549, 8.046, 6.407], [10.038, 4.964, 7.381], [6.699, 2.28, 9.537], [7.43, 5.152, 10.077], [6.534, 6.467, 9.69], [0.224, 9.252, 5.605], [7.647, 7.646, 9.623], [6.677, 8.81, 7.52], [6.03, 1.212, 11.797], [1.114, 0.074, 6.057], [10.056, 5.0, 5.749], [2.691, 8.866, 8.31], [0.391, 0.531, 7.426], [2.43, 4.618, 12.353], [3.39, 3.6, 11.494], [0.072, 7.45, 7.725], [1.223, 1.496, 5.276], [10.08, 5.882, 9.857], [0.65, 1.847, 11.685], [8.544, 4.627, 5.245], [3.404, 9.814, 9.579], [0.797, 4.043, 5.269], [3.16, 2.036, 11.892], [3.434, 2.932, 5.56], [6.92, 10.157, 9.869], [5.918, 7.465, 7.038], [4.088, 4.281, 7.659], [10.306, 6.548, 5.267], [8.749, 5.604, 12.205], [8.363, 1.619, 7.611], [0.286, 5.98, 8.405], [9.355, 3.506, 10.705], [2.669, 10.062, 6.111], [8.964, 5.046, 10.676], [9.507, 0.617, 8.233], [7.537, 9.067, 8.866], [5.611, 6.534, 8.33], [2.092, 7.518, 6.097], [8.942, 9.605, 8.338], [4.738, 3.371, 6.463], [8.578, 1.43, 12.135], [9.724, 1.119, 9.732], [7.131, 2.637, 8.0], [1.788, 3.089, 7.523], [1.064, 6.623, 13.216], [5.706, 2.26, 7.233], [6.842, 6.506, 6.101], [5.66, 5.433, 16.444], [4.531, 0.561, 9.449], [9.683, 1.965, 11.087], [7.232, 5.92, 16.139], [5.627, 8.437, 12.845], [3.304, 7.149, 12.019], [4.33, 8.776, 10.41], [5.656, 6.62, 11.048], [2.189, 0.017, 10.373], [1.985, 0.91, 11.761], [2.604, 6.087, 13.017], [1.808, 2.898, 5.885], [3.081, 8.616, 6.745], [0.004, 0.21, 17.998], [1.918, 8.945, 23.751], [1.91, 5.395, 19.935], [5.418, 8.943, 23.747], [5.372, 0.04, 20.079], [0.206, 6.85, 19.66], [8.802, 7.857, 19.51], [3.669, 2.546, 23.313], [0.484, 3.108, 18.847], [3.77, 1.334, 19.58], [3.573, 0.115, 18.008], [5.629, 2.467, 19.478], [3.671, 4.015, 21.922], [7.171, 4.014, 21.931], [5.289, 4.076, 18.295], [1.927, 6.502, 23.696], [5.525, 7.694, 19.363], [0.168, 4.018, 21.934], [7.168, 2.541, 23.318], [1.923, 7.966, 19.884], [6.211, 2.714, 16.714], [8.918, 6.501, 23.702], [3.576, 6.832, 19.609], [10.49, 1.374, 19.692], [2.052, 5.82, 16.37], [3.767, 5.489, 18.007], [3.382, 3.017, 18.5], [1.922, 3.694, 23.743], [7.172, 1.289, 21.732], [4.039, 6.694, 16.151], [3.677, 6.544, 21.737], [0.161, 1.292, 21.736], [7.219, 6.443, 14.575], [5.421, 5.133, 22.219], [0.166, 9.264, 21.937], [7.171, 6.542, 21.74], [4.898, 4.041, 11.834], [3.667, 9.264, 21.93], [8.916, 3.693, 23.751], [9.098, 4.039, 18.284], [1.907, 4.333, 17.916], [3.67, 7.795, 23.324], [1.87, 9.518, 17.5], [0.168, 7.797, 23.331], [8.918, 5.134, 22.227], [1.88, 0.579, 20.043], [5.42, 1.25, 23.683], [7.169, 7.794, 23.327], [3.667, 1.289, 21.731], [8.934, 0.043, 20.114], [7.171, 9.261, 21.933], [5.42, 6.5, 23.697], [8.953, 9.262, 17.911], [0.167, 2.546, 23.321], [7.202, 4.697, 18.557], [5.42, 10.377, 22.214], [0.171, 6.544, 21.745], [8.916, 8.945, 23.755], [1.917, 10.381, 22.22], [5.416, 3.692, 23.744], [7.223, 6.515, 19.524], [1.494, 8.359, 15.755], [8.656, 2.543, 19.614], [9.072, 5.357, 20.081], [1.917, 1.254, 23.688], [8.917, 10.381, 22.221], [7.168, 1.162, 19.644], [1.922, 5.134, 22.221], [3.367, 7.996, 17.701], [8.915, 1.251, 23.694], [9.254, 8.381, 13.393], [5.303, 5.277, 20.074], [9.852, 6.337, 15.239], [9.764, 6.7, 13.468], [0.282, 8.1, 17.912], [8.128, 4.513, 16.163], [0.285, 1.743, 16.307], [6.434, 5.078, 12.787], [7.234, 10.363, 18.066], [1.567, 0.37, 16.07], [0.056, 5.566, 17.948], [8.878, 9.225, 15.988], [7.063, 8.85, 14.483], [1.25, 3.258, 16.357], [5.298, 9.276, 17.902], [7.601, 2.662, 15.708], [0.338, 9.879, 14.374], [3.637, 6.086, 14.287], [7.117, 0.657, 14.289], [8.96, 2.338, 16.982], [10.037, 1.413, 14.78], [7.629, 6.974, 17.345], [0.596, 6.862, 16.404], [5.357, 8.266, 15.928]]}, "structure_after_r2SCAN": {"cell_angstrom": [10.5, 10.5, 29.0], "elements": "O Si O Si O O Si Si O Si O Si O O O O Si O O O O Si Si O O O Si O O O O O Si O O O O Si O O O O Si O O Si Si Si O O O Si O O Si O O O O O O Si Si O O O O O Si Si Si Si O O O O O Hf O Hf O Hf O O O O Hf O O O Hf O O O Hf Hf O O O O O Hf O O O Hf O O O O O Hf Hf Hf Hf Hf Hf O O Hf O O O O Hf Hf O Hf O O Hf O Hf O O O O Hf Hf Hf O O O O O Ti O O Ti Sm O O O O Sm O Sm Ti Sm O O O O O Ti O", "tags": "1100011110000011101010000110011010101000100101000000110010011111111111001212111211112212122112111112212212221221121221222122121222221111221212111111111111111111111111", "positions_angstrom": [[2.023, 10.164, 12.916], [6.936, 1.512, 12.861], [5.775, 4.204, 5.506], [0.482, 7.724, 6.149], [7.397, 4.171, 7.516], [2.83, 3.669, 9.894], [5.895, 0.91, 10.104], [4.529, 7.631, 11.562], [6.831, 2.996, 13.594], [7.151, 4.893, 6.069], [1.87, 5.605, 8.384], [2.647, 4.184, 8.395], [4.549, 8.046, 6.407], [10.038, 4.964, 7.381], [6.66, 2.259, 9.526], [7.45, 5.09, 9.916], [6.554, 6.419, 9.64], [0.224, 9.252, 5.605], [7.618, 7.647, 9.649], [6.677, 8.81, 7.52], [5.817, 1.133, 11.724], [1.114, 0.074, 6.057], [10.056, 5.0, 5.749], [2.691, 8.866, 8.31], [0.391, 0.531, 7.426], [1.958, 4.541, 12.203], [3.093, 3.565, 11.501], [0.072, 7.45, 7.725], [1.223, 1.496, 5.276], [10.065, 5.83, 9.856], [0.448, 1.5, 11.876], [8.544, 4.627, 5.245], [3.357, 9.788, 9.574], [0.797, 4.043, 5.269], [2.934, 2.009, 11.899], [3.434, 2.932, 5.56], [6.885, 10.152, 9.848], [5.918, 7.465, 7.038], [4.088, 4.281, 7.659], [10.306, 6.548, 5.267], [8.562, 5.488, 12.111], [8.363, 1.619, 7.611], [0.286, 5.98, 8.405], [9.412, 3.434, 10.726], [2.669, 10.062, 6.111], [8.928, 4.946, 10.61], [9.507, 0.617, 8.233], [7.537, 9.067, 8.866], [5.611, 6.534, 8.33], [2.092, 7.518, 6.097], [8.942, 9.605, 8.338], [4.738, 3.371, 6.463], [8.346, 1.418, 12.054], [9.714, 1.095, 9.736], [7.131, 2.637, 8.0], [1.788, 3.089, 7.523], [0.857, 6.812, 13.038], [5.706, 2.26, 7.233], [6.842, 6.506, 6.101], [5.118, 4.984, 16.352], [4.477, 0.509, 9.366], [9.587, 1.864, 11.129], [6.682, 5.504, 16.194], [5.393, 7.939, 12.857], [3.107, 6.902, 11.759], [4.261, 8.764, 10.459], [5.538, 6.468, 10.887], [2.12, -0.015, 10.334], [1.907, 0.766, 11.78], [2.282, 6.006, 12.825], [1.808, 2.898, 5.885], [3.081, 8.616, 6.745], [-0.566, -0.41, 17.902], [1.369, 8.163, 23.676], [1.353, 4.632, 19.855], [4.869, 8.161, 23.672], [4.853, -0.648, 20.037], [-0.308, 6.119, 19.613], [8.31, 7.123, 19.559], [3.12, 1.763, 23.238], [-0.078, 2.427, 18.707], [3.251, 0.662, 19.508], [3.124, -0.55, 17.971], [5.098, 1.747, 19.288], [3.122, 3.233, 21.847], [6.622, 3.232, 21.856], [4.737, 3.41, 18.176], [1.378, 5.72, 23.621], [4.971, 6.944, 19.505], [-0.381, 3.236, 21.86], [6.619, 1.759, 23.243], [1.379, 7.198, 19.931], [5.64, 2.265, 16.553], [8.369, 5.719, 23.628], [3.034, 6.065, 19.572], [9.94, 0.707, 19.599], [1.534, 5.154, 16.254], [3.215, 4.797, 17.91], [2.825, 2.332, 18.436], [1.373, 2.911, 23.668], [6.624, 0.506, 21.657], [3.456, 6.203, 16.1], [3.128, 5.761, 21.662], [-0.388, 0.51, 21.662], [6.816, 6.196, 14.726], [4.872, 4.35, 22.144], [-0.383, 8.481, 21.862], [6.622, 5.759, 21.666], [4.527, 4.075, 11.955], [3.118, 8.481, 21.856], [8.368, 2.91, 23.676], [8.543, 3.412, 18.153], [1.372, 3.632, 17.791], [3.121, 7.012, 23.249], [1.384, 8.912, 17.604], [-0.381, 7.014, 23.256], [8.37, 4.351, 22.152], [1.327, -0.188, 19.865], [4.871, 0.467, 23.608], [6.62, 7.011, 23.252], [3.118, 0.506, 21.656], [8.411, -0.669, 20.037], [6.622, 8.478, 21.858], [4.871, 5.717, 23.622], [8.448, 8.56, 17.969], [-0.382, 1.763, 23.246], [6.64, 4.072, 18.494], [4.87, 9.595, 22.139], [-0.378, 5.762, 21.67], [8.368, 8.162, 23.68], [1.368, 9.598, 22.145], [4.867, 2.909, 23.669], [6.686, 5.816, 19.532], [1.215, 7.713, 15.832], [8.101, 1.827, 19.398], [8.547, 4.593, 20.001], [1.368, 0.471, 23.613], [8.368, 9.598, 22.146], [6.63, 0.479, 19.577], [1.373, 4.352, 22.146], [2.846, 7.317, 17.801], [8.366, 0.468, 23.619], [8.927, 8.143, 13.402], [4.718, 4.491, 20.015], [9.569, 5.835, 14.985], [9.555, 6.531, 13.332], [-0.201, 7.456, 17.917], [7.628, 4.139, 16.188], [-0.209, 1.053, 16.202], [6.174, 5.108, 12.827], [6.768, 9.756, 17.981], [1.184, -0.26, 16.146], [-0.472, 4.917, 17.826], [8.396, 8.502, 16.069], [6.693, 8.588, 14.612], [0.777, 2.561, 16.225], [4.86, 8.534, 17.962], [7.047, 2.269, 15.55], [0.501, 9.293, 14.168], [3.177, 5.91, 14.157], [6.846, 0.627, 14.24], [8.449, 1.828, 16.689], [9.808, 0.638, 14.606], [6.974, 6.53, 17.463], [0.14, 6.259, 16.354], [4.749, 7.764, 15.866]]}, "notes_on_the_results": {"known_limit": "Where our DFT code holds a lanthanide's 4f shell in the core, it uses pslibrary's PAW files with an added f projector. That projector was set by agreement with VASP, so a repeat in VASP isn't wholly independent. "}, "run_times": ["melt and quench of 2 cells with the learned potential PET-MAD, 64 runs (166 atoms): 2,433 to 7,972 s each on 4 vCPUs (AMD EPYC, Intel Xeon).", "r²SCAN relaxation in our DFT code, 128 runs (166 atoms): 126 to 1,040 s each on 16 vCPUs (AMD EPYC, Intel Xeon).", "HSE06 single point in our DFT code, 4 runs (166 atoms): 474 to 921 s each on 16 vCPUs (AMD EPYC)."]}